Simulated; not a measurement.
{"formula": "Nb3Te0.25Sn0.75", "space_group": "Pm-3n", "property": "random alloy", "of": {"alloy": "Nb3Te1-xSnx", "x": 0.75}, "method": {"name": "r²SCAN on a special quasirandom cell of 64 atoms, at 0 K and without the entropy of mixing", "program": "The DFT code, and icet 4.0 for the arrangement", "known_error": "We have no test on such alloys, and in our tests on eight alloys of two metals, the mixing energy missed the measured or fitted one by 17 meV per atom on average, and by 48 in Cu–Au."}, "notes": ["The cell holds only 4 Te atoms, so it is a rough stand-in for a random alloy.", "The distances are means over each shared site's 12 nearest atoms.", "The formation energy is relative to bcc Nb, grey Sn and trigonal Te."], "values": {"mixing_energy_meV_per_atom": -18.9, "interaction_parameter_eV_per_shared_site": -0.404, "formation_energy_eV_per_atom": -0.246, "net_spin_moment_μB_per_atom": 0.04, "density_g_per_cm3": 8.94, "volume_Å3_per_atom": 18.56, "volume_above_vegards_law_percent": 0.0, "mean_nearest_neighbour_distances_Å": {"Nb–Te": 2.95, "Nb–Sn": 2.96}}, "structure": {"cell": {"a": 5.295}, "sites": [["Nb", "6c", 0.25, 0, 0.5], [{"Te": 0.25, "Sn": 0.75}, "2a", 0, 0, 0]], "relaxed_in": "r²SCAN", "starting_structure": "one between the relaxed Nb3Te and Nb3Sn, both begun in the structure of Nb3Te, which is a measured one from the Crystallography Open Database"}, "ground_state": {"method": "r²SCAN", "program": "dft", "energy_above_hull_meV_per_atom": 4}, "notes_on_the_results": {"notes": ["Among measured and predicted phases the hull is of Nb3Sn (Pm-3n) and Nb6SnTe (Pm-3), and lies 23 meV per atom below the end members in this structure, from which the mixing energy is taken.", "The mixing energy takes the end members on the cell's own k-points, and would be −19.3 meV per atom with them on their usual meshes. In our tests on small cells of metals, the k-points left errors of up to 4 meV per atom in the mixing energy.", "The cell's spins were started in the ferromagnetic order that was found for Nb3Sn. No other start was tried, so a lower state may exist, and a real alloy's spins may be disordered. The mixing energy is taken from each end member's own lowest state, which for Nb3Te has no moments.", "The structure is the supercell's average, in Nb3Te's symmetry, and the atoms lie up to 0.02 Å from its sites. A learned potential took the relaxation's first steps, and DFT finished it.", "Another structure of this formula, one built by analogy with a form of Nb₁₂ReSn₃, in space group Pmmm, lies 3 meV per atom below the crystal, which counts as a tie, and has nearly the same volume."]}, "run_times": {"this_property": ["The learned potential PET-MAD, first guess at the structure, which DFT may not use, 2 runs (8 atoms): 11 to 13 s each on 4 vCPUs (Intel Xeon).", "r²SCAN single point, 5 runs (8 atoms): from 5 s (686 k-points) to 8 s (256 k-points, spin-polarised, light settings) on 4 vCPUs (AMD EPYC), summing to 32 s.", "r²SCAN relaxation (8 atoms, 256 k-points, 4 steps): 5 s on 4 vCPUs (AMD EPYC).", "r²SCAN single point with band energies (8 atoms, 500 k-points, bands at 78 k-points): 9 s on 4 vCPUs (AMD EPYC).", "r²SCAN single point with density of states (8 atoms, 128 k-points, 1,024-point k-mesh for the density of states): 9 s on 4 vCPUs (AMD EPYC).", "r²SCAN+SOC single point with density of states (8 atoms, 128 k-points, 1,024-point k-mesh for the density of states): 8 s on 16 vCPUs (AMD EPYC).", "r²SCAN single point, 9 runs: from 5 s (8 atoms, 256 k-points, light settings) to 32 s (8 atoms, 256 k-points, spin-polarised, light settings) on 4 vCPUs (Intel Xeon), summing to 2.5 min.", "r²SCAN single point, 4 runs: from 9 s (16 atoms, 128 k-points, spin-polarised, light settings) to 9.2 min (64 atoms, 96 k-points, spin-polarised) on 16 vCPUs (Intel Xeon), summing to 11 min.", "r²SCAN relaxation (8 atoms, 256 k-points, spin-polarised, 4 steps): 16 s on 4 vCPUs (Intel Xeon).", "r²SCAN relaxation (64 atoms, 45 k-points, spin-polarised, 4 steps): 15 min on 16 vCPUs (Intel Xeon).", "r²SCAN single point with band energies, 2 runs (8 atoms, 686 k-points, bands at 68 k-points, spin-polarised): 14 s each on 16 vCPUs (Intel Xeon).", "The learned potential PET-OMat, relaxations of the shaken end members, with the choice of their supercell (64 atoms): 36 s on 4 vCPUs (AMD EPYC).", "icet and the learned potential PET-OMat, search for a special quasirandom structure, and its relaxation to start DFT from (64 atoms): 13 s on 4 vCPUs (AMD EPYC).", "Together these used 7.3 vCPU-hours.", "Of these, the runs added for a random alloy's supercell (methods run: a learned potential, r²SCAN) used 7.2 vCPU-hours.", "A calculation may also rest on runs that weren't added for it.", "Its runs, timed or not, include those on its pure end members."]}}